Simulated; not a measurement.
{"formula": "MgCu5Al2", "space_group": "I4_1/amd", "property": "relaxed structure and formation energy", "method": {"name": "r²SCAN", "program": "dft", "known_error": "On alloys and other crystals with few anions or none in our tests, it missed measured formation enthalpies by 0.05 eV per atom and volumes by 1.5% on average. Its competing phases and elements may have used any of our builds. Put on one zero, their energies agreed within 0.13 meV per atom in nine of ten, but about one magnetic run in fifty ended in another state."}, "notes": ["A learned potential took the relaxation's first steps, and DFT finished it. No distortion of lower symmetry was looked for, except any that an order of spins or orbitals brings, so the crystal may be unstable against one.", "The hull is built from a list of measured and predicted phases of these elements, in the same method. Most of those were relaxed by a learned potential and then loosely by DFT, which in a few left the potential's cell as it was.", "In our tests the cohesive energies of 22 transition metals missed by 0.4 eV per atom on average, and a compound carries its elements' errors in proportion.", "The states at the Fermi level are averaged over about 0.1 eV.", "A label such as Cu1 counts that element's sites, in the structure's order.", "The formation energy is relative to hcp Mg, fcc Cu and fcc Al.", "Our list of phases has no other structure of this formula, so none was compared."], "values": {"formation_energy_eV_per_atom": -0.169, "energy_above_hull_meV_per_atom": 59, "cohesive_energy_eV_per_atom": 3.72, "band_gap_eV": 0.0, "states_at_fermi_level_per_eV_per_atom": 0.23, "unenhanced_sommerfeld_coefficient_mJ_per_K2_per_mol_of_atoms": 0.55, "density_g_per_cm3": 6.35, "volume_Å3_per_atom": 12.95, "magnetic_order": "none", "dimensions_of_bonding": 3, "is_polar": false, "nearest_neighbours_Å": {"Cu–Cu": 2.51, "Cu–Al": 2.54, "Mg–Cu": 2.62}, "neighbours": {"Mg": "8 Cu at 2.62 Å and 6 Al (2 at 2.93 and 4 at 2.94 Å)", "Cu1": "8 Cu at 2.51 Å and 4 Al at 2.94 Å", "Cu2": "7 Cu at 2.51 to 2.99 Å, 4 Al (2 at 2.54 and 2 at 2.58 Å) and 2 Mg at 2.62 Å", "Al": "10 Cu (4 at 2.54, 4 at 2.58 and 2 at 2.94 Å) and 3 Mg (1 at 2.93 and 2 at 2.94 Å)"}, "lowest_mixture_of_other_formulas": [{"formula": "Cu9Al4", "space_group": "P-43m", "share_of_atoms": 0.542, "formation_energy_eV_per_atom": -0.23, "structure_is_from": "the Materials Project"}, {"formula": "Mg2Cu3Al", "space_group": "P6_3/mmc", "share_of_atoms": 0.375, "formation_energy_eV_per_atom": -0.232, "structure_is_from": "Alexandria"}, {"formula": "Cu3Al", "space_group": "Pmmn", "share_of_atoms": 0.083, "formation_energy_eV_per_atom": -0.199, "structure_is_from": "the Materials Project"}], "energy_above_that_mixture_meV_per_atom": 59}, "structure": {"origin_choice": 2, "cell": {"a": 5.887, "c": 11.955}, "sites": [["Mg", "4a", 0, 0.75, 0.125], ["Cu", "4b", 0, 0.25, 0.375], ["Cu", "16f", 0.2661, 0, 0], ["Al", "8e", 0, 0.25, 0.1201]], "relaxed_in": "r²SCAN", "before_relaxation": {"source": "a calculated one from the Open Quantum Materials Database", "space_group": "I4_1/amd", "origin_choice": 2, "cell": {"a": 5.861, "c": 12.22}, "sites": [["Mg", "4a", 0, 0.75, 0.125], ["Cu", "4b", 0, 0.25, 0.375], ["Cu", "16f", 0.2639, 0, 0], ["Al", "8e", 0, 0.25, 0.1202]]}}, "notes_on_the_results": {"notes": ["No lower state came from starting with parallel spins."]}, "run_times": {"relaxation_and_ground_state": ["The learned potential PET-MAD, first guess at the structure, which DFT may not use (16 atoms): 17 s on 4 vCPUs (AMD EPYC).", "r²SCAN single point, 5 runs (16 atoms): from 12 s (147 k-points, light settings) to 82 s (147 k-points, spin-polarised, light settings) on 4 vCPUs (Intel Xeon), summing to 2.7 min.", "r²SCAN relaxation, 2 runs (16 atoms): 15 s (200 k-points, 8 steps) and 17 s (432 k-points, 6 steps) on 16 vCPUs (Intel Xeon).", "r²SCAN single point with band energies (16 atoms, 245 k-points, bands at 105 k-points): 19 s on 16 vCPUs (Intel Xeon).", "Together these used 25 vCPU-minutes."]}}